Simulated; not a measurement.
{"formula": "TaON", "space_group": "C2/m", "property": "vacancy", "of": {"defect": "N vacancy", "site": ["N", "4i", 0.2586, 0, 0.1476], "charge": 0}, "method": {"name": "r²SCAN supercell, relaxed in a fixed cell", "program": "dft", "known_error": "In 25 pure metals the vacancy's energy was 0.3 eV from the measured one on average and up to 1.1 eV off, and five vacancies other than O's in compounds with a gap were 0.2 to 1.1 eV too low; no alloy or metallic compound was checked, and of magnetic compounds only two oxides, whose O vacancies were 0.3 and 0.9 eV too high."}, "notes": ["It is in a supercell of 96 atoms that repeats every 10.2 Å.", "In the compound the chemical potential of N is at most its element's, and wherever it is lower, the vacancy costs less by as much.", "This functional tends to spread electrons that may really be localised, with a distortion and a deep level, and no starting structure was made to localise a single one.", "Only the neutral defect was calculated, though in a crystal with a gap a charged one may cost less.", "An element's sites are numbered in the order in which the structure lists them.", "The values leave out spin–orbit coupling.", "The remaining notes are on the crystal's structure and ground state.", "A real form can lie above another if it is made at high pressure or temperature. DFT can also misrank two forms, as r²SCAN puts rutile above anatase, and hcp Co above bcc.", "The gap in r²SCAN is typically 20 to 30% too narrow, by our tests."], "structure": {"cell": {"a": 13.063, "b": 3.857, "c": 6.722, "beta": 107.68}, "sites": [["Ta", "4i", 0.1023, 0, 0.2078], ["Ta", "4i", 0.1885, 0, 0.8049], ["O", "4i", 0.1403, 0, 0.5065], ["O", "4i", 0.3649, 0, 0.7892], ["N", "4i", 0.0543, 0, 0.863], ["N", "4i", 0.2586, 0, 0.1476]], "relaxed_in": "r²SCAN", "starting_structure": "a measured one from the Crystallography Open Database"}, "values": {"formation_energy_with_its_atom_put_in_its_element_eV": 3.69, "the_same_with_no_atom_moved_eV": 4.13, "element_as": "N₂ molecules", "change_of_net_moment_muB": null}, "ground_state": {"method": "r²SCAN", "program": "dft", "energy_above_hull_meV_per_atom": 42, "magnetic_order": "none"}, "notes_on_the_results": {"notes": ["Of the sites that DFT relaxed, the cheapest is N2.", "Relaxing moves the nearest atoms: 4 Ta by 0.05 Å outwards on average.", "It has no moment in this cell, where both spins share an odd number of electrons equally, though a lone vacancy would have at least one unpaired. The crystal's gap in r²SCAN is 2.64 eV, and the vacancy leaves 2.0 electrons in it, about 1.1 eV above the valence band, and 1.0 electrons in the conduction band or near it. In so small a cell, the vacancy's energy can lie 0.5 eV from a lone one's.", "A learned potential (PET-OMat) gave DFT its first guesses. It also pushed the atoms around this vacancy to look for other minima, and the lowest that it reached in that way led DFT to a higher form. Also relaxed: N2 from a pushed guess, 0.37 eV higher (its largest move is O's 2.64 Å, its shortest new contact is O–Ta at 2.08 Å and its highest filled level lies about 2.6 eV above the valence band); N1, 0.50 eV higher (its largest move is O's 0.26 Å and its highest filled level lies about 2.6 eV above the valence band).", "The remaining notes are on the crystal's structure and ground state.", "The crystal lies 42 meV per atom above another structure of this formula, a measured one (COD 1525454) in space group P2_1/c."]}, "run_times": {"this_property": ["The learned potential PET-OMat, relaxations of a supercell with a vacancy (95 atoms, 2 defect positions): 97 s on 16 vCPUs (AMD EPYC).", "r²SCAN relaxation in a fixed cell, 4 runs (9 k-points): from 44 s (96 atoms, 5 steps) to 78 s (95 atoms, 6 steps) on 16 vCPUs (AMD EPYC), summing to 3.9 min.", "r²SCAN single point, 9 runs (95 atoms): from 34 s (9 k-points) to 79 s (9 k-points, spin-polarised) on 16 vCPUs (AMD EPYC), summing to 9.2 min.", "r²SCAN single point, 2 runs (12 atoms): 12 s (144 k-points) and 14 s (72 k-points) on 4 vCPUs (AMD EPYC).", "Together these used 4.0 vCPU-hours.", "Its runs, timed or not, include those on the perfect crystal, but not any shared ones behind its element's energy."]}}